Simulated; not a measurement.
{"formula": "NbSi2", "space_group": "P6_222", "property": "relaxed structure and ground state", "method": {"name": "LDA", "program": "dft", "in_general": "The crystal is relaxed with density functional theory in a plane-wave PAW code, using LDA, the local density approximation, with spin. DFT starts from a learned potential's guess (PET-MAD or PET-OMat) where that lies near the starting structure, and from the starting structure too where the guess goes far. A few collinear magnetic orders are tried wherever a moment survives, and the relaxation keeps the starting symmetry unless such an order lowers it. All this is at 0 K, for perfectly ordered crystals, without zero-point energy, spin–orbit coupling, a Hubbard U or long-range dispersion forces.", "caveats": ["Its PAW files were made for PBE, and in tests two programs' LDA formation energies typically differed by 0.01 eV per atom, and by 0.02 in oxides."]}, "structure": {"cell": {"a": 4.745, "c": 6.534}, "sites": [["Nb", "3c", 0.5, 0, 0], ["Si", "6i", 0.1596, 0.3192, 0]], "relaxed_in": "LDA", "starting_structure": "a measured one from the Crystallography Open Database", "before_relaxation": {"space_group": "P6_222", "cell": {"a": 4.797, "c": 6.592}, "sites": [["Nb", "3c", 0.5, 0, 0], ["Si", "6i", 0.1593, 0.3186, 0]]}}, "values": {"volume_Å3_per_atom": 14.16, "density_g_per_cm3": 5.83, "formation_energy_eV_per_atom": -0.641, "band_gap_eV": 0.0, "magnetic_order": "none"}, "measured": ["Measured at an unlisted temperature: a = 4.797 Å and c = 6.592 Å (Materials Research Society Symposia Proceedings 646 N4.3.1, 2001; COD 1532204). The relaxed volume is 3.0% smaller. In the measured cell, the relaxed fractional coordinates put every atom within 0.01 Å of its measured place."], "notes_on_the_results": {"notes": ["Relaxed NbSi₂: space group P6_222, 9 atoms in the primitive cell, 14.16 Å³ per atom, 5.83 g/cm³", "Neighbours: Nb has 10 Si (4 at 2.59, 4 at 2.71 and 2 at 2.80 Å) and 4 Nb at 3.22 Å. Si has 5 Si (2 at 2.54, 1 at 2.62 and 2 at 2.80 Å) and 5 Nb (2 at 2.59, 2 at 2.71 and 1 at 2.80 Å).", "Formation energy: −0.641 eV per atom, from bcc Nb (space group Im-3m) and Si (space group Fd-3m).", "Magnetism: no moments. No lower state came from starting with parallel spins.", "Band gap (LDA): none, so it is a metal. The density of states at the Fermi level, averaged over about 0.1 eV, is 0.38 per eV per atom."]}, "run_times": {"this_calculation": ["LDA single point, 5 runs (9 atoms): from 4 s (100 k-points, spin-polarised) to 6 s (384 k-points, spin-polarised, light settings) on 4 vCPUs, summing to 27 s.", "LDA relaxation (9 atoms, 384 k-points, 6 steps): 10 s on 4 vCPUs (AMD EPYC).", "LDA relaxation (9 atoms, 968 k-points, 3 steps): 5 s on 16 vCPUs (Intel Xeon).", "LDA single point with band energies (9 atoms, 486 k-points, bands at 152 k-points): 22 s on 4 vCPUs (AMD EPYC).", "Together these used 5.3 vCPU-minutes."]}}